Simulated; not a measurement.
{"fragment": "CH3N(C)CH2CCH2", "formula": "C5H7N", "face": "Ni(111)", "about": "Part of a network of reactions for the thermal atomic layer deposition of Ni on itself. The slab was cut from the crystal at rev-vdW-DF2's lattice (a = 3.497 Å), and is 6.1 Å thick, with its lowest 50% of atoms held. It's a magnet in rev-vdW-DF2, with up to 0.7 μB on an atom, and the learned potentials that proposed its structures take no spin. In rev-vdW-DF2's tests of this slab with Cl, CO and an adatom, a finer k-mesh than the energies' moved an energy of adsorption by up to 0.01 eV (0.8%), a wider cell (where the site was the same) by 0.007 eV (0.4%), and more held layers by 0.01 eV (0.6%), where the percentages are of those energies' mean size. r²SCAN+rVV10 makes the clean slab a stronger magnet than rev-vdW-DF2 does (0.81 μB an atom against 0.65), and can stand apart on it: counted from CH₄ and H₂, it puts a C atom 0.48 eV higher, against at most 0.13 on the pure metals without spin.", "method": "Plane-wave PAW DFT. rev-vdW-DF2 made the structures and vibrations, from starts that learned potentials proposed, and r²SCAN+rVV10, optB88-vdW and RPBE are single points on those structures. optB88-vdW is close kin to rev-vdW-DF2, so their agreement shows little, and RPBE has no dispersion, so it binds large fragments too weakly. A star marks what is adsorbed. Each fragment is alone in its cell on a clean face, where a film that grows is crowded and rough. Energies are electronic, with no zero-point energy unless they say so. The slab is Ni64, with its lowest 32 atoms held, in a cell of 0.85 nm² by 22.5 Å, with a dipole correction. Its k-mesh is 2×2 shifted for structures and 3×3 shifted for energies, which are extrapolated from a Gaussian smearing of 0.2 eV. Each energy had a search for lower electronic states. rev-vdW-DF2's also tested for a magnet, and the other methods have spin only where it found one. Free molecules and solids were relaxed in rev-vdW-DF2 too, in cells and meshes of their own, and each method has one cutoff for them and the slab. Atoms count as bonded within 1.22 times the sum of their covalent radii plus 0.1 Å, and hollows of different stacking aren't told apart. Wavenumbers are with the slab held still, so by the reduced mass the stretch of a bond to one of its atoms is too low, by up to about half where that atom is much the lighter.", "search": "The learned potential PET-MAD relaxed 112 starts, which were made by docking it at random sites. It then tried 96 changes to the lowest. Another learned potential relaxed 144 more starts. DFT relaxed 5 of the proposed structures.", "known_errors": ["Against 9 binding energies of H, O and small molecules on Ru, Rh and Ir, derived from measurements, the mean absolute error was 0.33 eV (29% of the mean size) in rev-vdW-DF2, 0.49 (43%) in r²SCAN+rVV10, 0.33 (29%) in optB88-vdW and 0.29 (25%) in RPBE. In rev-vdW-DF2, all of them were too strong. RPBE's error is mostly that of NH₃ and two alkanes, which it binds too weakly or not at all. In rev-vdW-DF2, 7 differences between them of over 0.2 eV (0.61 on average) were 25% off, and 100% had the right sign. So rev-vdW-DF2 missed our pass mark (0.2 eV and 25%, with differences under 50% off and 85% right in sign). Trends between faces are barely tested. No measured case had a halogen, a precursor or a large ligand, or was on Mo or a compound.", "A random 75 early fragments were searched again, about three times as hard and from another seed. In rev-vdW-DF2 that found a state over 0.1 eV lower (3% of a mean formation energy) in 6 of them, by at most 0.8 eV. The larger ones among them had had about 50 to 65 starts on PET-MAD, where later ones have 112."], "first_starts_that_became_something_else_on_PET-MAD": {"CH3N(C)CH2CCH* + H*": 9, "CH2CCH2* + CH3NC*": 5, "cyclo[C(CH2)CH2N(CH3)C]*": 3}, "formation_energy_eV": {"reaction": "5 CH4(g) + NH3(g) → CH3N(C)CH2CCH2* + 8 H2(g)", "rev-vdW-DF2": 4.99, "r²SCAN+rVV10": 5.76, "optB88-vdW": 5.08, "RPBE": 7.28, "range": "2.29 eV, 40% of their mean size (0.77 eV without RPBE)", "signs": "agree"}, "in_rev-vdW-DF2": {"bonded": "C to 3 Ni; C to 2 Ni (×2); H to 1 Ni", "bonds_to_the_slab_Å": {"C1–Ni(s)": [1.84, 1.84, 1.9], "C10–Ni(s)": [1.88, 2.03], "C11–Ni(s)": [2.02, 2.14], "H13–Ni(s)": [1.76]}, "own_bonds_Å": {"C1–N2": 1.34, "N2–C3": 1.46, "N2–C7": 1.47, "C7–C10": 1.51, "C10–C11": 1.44, "C11–H13": 1.15}, "bader_charge_e": -0.6, "bader_charges_e": {"C1": 0.12, "N2": -1.11, "C3": 0.34, "C7": 0.34, "C10": -0.26, "C11": -0.24}, "work_function_eV": {"clean": 5.33, "with_it": 3.79}, "d_band_centre_of_the_bonded_atoms_when_clean_eV": -1.46, "moment_of_the_cell_μB": {"clean": 41.45, "with_it": 38.43}, "largest_move_of_a_slab_atom_Å": 0.14, "wavenumbers_cm-1": "55 109 137 143 215 231 250 287 365 376 412 451 523 655 669 828 886 907 958 1040 1077 1087 1159 1164 1192 1252 1370 1389 1413 1422 1430 1490 2389 2857 2901 2918 2947 2973 3044", "poses_and_their_eV_above_it_on_the_structures_mesh": [["C to 3 Ni; C to 2 Ni (×2); H to 1 Ni", 0.0], ["C to 3 Ni; C to 2 Ni (×2); H to 1 Ni", 0.03], ["C to 3 Ni; C to 2 Ni; C to 1 Ni", 0.23], ["C to 3 Ni; C to 2 Ni (×2); H to 1 Ni", 0.29]], "structure_Å": "C1 0.00 0.00 1.22; N2 -0.12 0.42 2.48; C3 0.32 -0.38 3.62; H4 0.88 -1.24 3.24; H5 -0.55 -0.74 4.20; H6 0.97 0.22 4.28; C7 -0.82 1.68 2.76; H8 -0.25 2.21 3.55; H9 -1.82 1.45 3.17; C10 -0.98 2.61 1.57; C11 -1.73 3.83 1.76; H12 -2.50 3.90 2.54; H13 -1.12 4.80 1.80; Ni(s) 0.09 -1.47 0.13; Ni(s) -1.17 0.69 -0.02; Ni(s) 1.35 0.67 0.06; Ni(s) -2.39 2.81 0.13; Ni(s) 0.14 2.82 0.07; Ni(s) -1.17 5.00 0.05"}, "run_times": ["a search for a fragment's poses with the learned potential PET-MAD (77 atoms): 559 s on 16 vCPUs (Intel Xeon).", "relaxations with a learned potential, and not DFT (77 atoms): 43 s on one shared H100.", "rev-vdW-DF2 relaxation of a slab, 6 runs (64 to 77 atoms): 78 to 681 s each on 16 vCPUs (AMD EPYC, Intel Xeon).", "rev-vdW-DF2 single point on a slab, with a search for lower electronic states, 3 runs (64 to 77 atoms): 145 to 239 s each on 16 vCPUs (AMD EPYC, Intel Xeon).", "r²SCAN+rVV10 single point on a slab, with a search for lower electronic states, 2 runs (64 to 77 atoms): 550 to 726 s each on 16 vCPUs (Intel Xeon).", "optB88-vdW single point on a slab, with a search for lower electronic states, 2 runs (64 to 77 atoms): 123 to 158 s each on 16 vCPUs (AMD EPYC).", "RPBE single point on a slab, with a search for lower electronic states, 2 runs (64 to 77 atoms): 316 to 355 s each on 16 vCPUs (Intel Xeon).", "rev-vdW-DF2 force constants of an adsorbate by finite differences in the DFT code, 3 runs (77 atoms): 561 to 1,106 s each on 16 vCPUs (AMD EPYC, Intel Xeon)."]}